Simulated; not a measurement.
{"formula": "Ti4Ru3Rh", "space_group": "Pmmm", "property": "Mössbauer parameters", "of": {"nucleus": "99Ru"}, "method": {"name": "r²SCAN", "program": "dft", "known_error": "In our tests its isomer shifts missed 11 measured ones by 0.06 mm/s on average, of a range of 1.9."}, "notes": ["The parameters are for atoms at rest. Velocities are for the γ ray of 89.4 keV. The coupling is eQVzz, for the excited level's tabulated quadrupole moment Q of +231 mb (Stone, IAEA, INDC(NDS)-0833, 2021). A site's number counts its element's sites in the structure's order.", "The isomer shift is against Ru metal, from the density at the nucleus by a straight line that is fitted to the measured shifts of 11 sites. Four of those are complex ions, which we calculated in salts of our own choice. We haven't compared this nucleus's calculated couplings with measured ones.", "Where the asymmetry is near 1, the signs and Vzz's axis say little."], "values": {"sites": {"Ru1": {"isomer_shift_mm_per_s": 0.03, "quadrupole_coupling_mm_per_s": 0.08, "Vzz_1e21_V_per_m2": 1.07, "asymmetry": 0.82, "Vzz_axis": "along a"}, "Ru2": {"isomer_shift_mm_per_s": 0.01, "quadrupole_coupling_mm_per_s": -0.11, "Vzz_1e21_V_per_m2": -1.41, "asymmetry": 0.13, "Vzz_axis": "along a"}}, "mean_isomer_shift_mm_per_s": 0.02}, "structure": {"cell": {"a": 3.089, "b": 4.33, "c": 8.652}, "sites": [["Ti", "1a", 0, 0, 0], ["Ti", "1c", 0, 0, 0.5], ["Ti", "2r", 0, 0.5, 0.2464], ["Ru", "1f", 0.5, 0.5, 0], ["Ru", "2s", 0.5, 0, 0.2519], ["Rh", "1h", 0.5, 0.5, 0.5]], "relaxed_in": "r²SCAN", "starting_structure": "a calculated one from the Alexandria database"}, "ground_state": {"method": "r²SCAN", "program": "dft", "energy_above_hull_meV_per_atom": 7, "magnetic_order": "none"}, "notes_on_the_results": {"notes": ["At Ru2, a coarser mesh of k-points changes the quadrupole coupling by 0.01 mm/s.", "By Löwdin's projections, Ru1's d orbitals hold 7.43 electrons, and dxy + dx²−y² − (dxz + dyz)/2 − dz² is +0.02, with z along the axis of Vzz; Ru2's d orbitals hold 7.44 electrons, and dxy + dx²−y² − (dxz + dyz)/2 − dz² is −0.01, with z along the axis of Vzz. These counts move charge from anions to cations, so they compare only between sites with like neighbours, and to about 0.03 electron. A positive imbalance makes Vzz more positive, but uneven p orbitals, which aren't counted, often outweigh it."]}, "run_times": {"this_property": ["r²SCAN single point with electric field gradients, 2 runs (8 atoms): 11 s (1,584 k-points) and 23 s (3,328 k-points) on 16 vCPUs (AMD EPYC).", "r²SCAN single point (8 atoms, 704 k-points): 33 s on 4 vCPUs (AMD EPYC).", "Together these used 11 vCPU-minutes."]}}